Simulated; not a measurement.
{"formula": "TiV3O8", "space_group": "Cc", "property": "dielectric response", "method": {"name": "r²SCAN+U (U = 1.4 eV on Ti and 1 eV on V) finite displacements for the vibrations and the Born charges, by forces and Berry phases, and HSE06 perturbation theory for the electronic permittivity, at 0 K, in its magnetic order", "program": "dft", "known_error": "In our tests of this method on magnetic insulators in which HSE06 gave a value, most of them with a U, the electronic permittivity was typically 5% from the measured one (12 crystals, whose mean errors reached 10%), and the static one typically 7% (15, many measured at room temperature, whose mean errors reached 21%)."}, "notes": ["Perturbation theory here doesn't take r²SCAN with spin, so the electronic permittivity is HSE06's, on the same structure.", "The indices and the reflectance, at normal incidence, hold well below the gap and above the vibrations, and the polarisability is by Clausius and Mossotti's relation. A single permittivity is a mean over directions, and the single index and the reflectance follow from the mean electronic permittivity. The principal indices are listed lowest first, and the birefringence is their spread.", "Tensors have x along a and y in the plane of a and b, and a Born tensor is that of the atom at its site's listed position, with a row for each direction of the field. An element's sites are numbered in the structure's order.", "The listed frequencies are harmonic, at Γ and transverse, with each degenerate set given once. Stability away from Γ wasn't calculated.", "The static permittivity is for a cell that keeps its shape, so it leaves out any part from a piezoelectric strain.", "The remaining notes are on the crystal's structure and ground state.", "r²SCAN+U can choose the wrong magnetic order, or give one to a crystal that really has none.", "A U can give moments to a compound with one d electron that really has none, as it does the metal SrVO₃, and VO₂, whose ions really pair."], "caution": "Some of these results are doubtful; see the notes after them.", "values": {"static_permittivity": 18.7, "electronic_permittivity": 5.33, "ionic_permittivity": 13.3, "refractive_index": 2.31, "principal_refractive_indices": [2.268, 2.294, 2.363], "birefringence": 0.095, "reflectance_below_the_gap": 0.156, "electronic_polarisability_Å3_per_formula_unit": 19.6, "static_permittivity_tensor": [[19.9, 0, -0.5], [0, 19.4, 0], [-0.5, 0, 16.7]], "electronic_permittivity_tensor": [[5.16, 0, 0.07], [0, 5.26, 0], [0.07, 0, 5.57]], "born_charges_e": [{"site": "Ti", "mean": 5.38, "tensor": [[5.36, -0.04, -0.51], [0.76, 5.05, -0.24], [-0.59, 0.03, 5.74]]}, {"site": "V1", "mean": 5.36, "tensor": [[4.93, -2.29, 0.5], [-0.69, 5.98, 0.08], [0.84, -0.17, 5.16]]}, {"site": "V2", "mean": 5.22, "tensor": [[4.74, 1.21, 0.77], [0.41, 6.03, 0.37], [0.45, 0.6, 4.88]]}, {"site": "V3", "mean": 4.23, "tensor": [[3.66, 0.02, 0.14], [-0.51, 4.49, 0.16], [-0.38, -0.09, 4.54]]}, {"site": "O1", "mean": -2.87, "tensor": [[-2.88, -1.46, -0.19], [-0.86, -4.82, 0.01], [-0.22, -0.15, -0.93]]}, {"site": "O2", "mean": -2.34, "tensor": [[-0.83, 0.01, -0.16], [-0.02, -0.94, -0.15], [-0.15, -0.21, -5.24]]}, {"site": "O3", "mean": -2.72, "tensor": [[-4.67, 0.26, 0.51], [0.35, -0.95, -0.04], [0.54, 0.17, -2.55]]}, {"site": "O4", "mean": -2.16, "tensor": [[-2.75, -0.47, -0.67], [-0.04, -0.83, -0.25], [-0.22, -0.31, -2.89]]}, {"site": "O5", "mean": -2.7, "tensor": [[-2.07, 1.0, -0.24], [0.64, -4.96, 0.14], [-0.04, 0.45, -1.07]]}, {"site": "O6", "mean": -1.87, "tensor": [[-0.72, 0.03, 0.15], [0.05, -0.89, -0.07], [-0.25, 0.1, -4.01]]}, {"site": "O7", "mean": -2.68, "tensor": [[-2.24, -0.28, -0.2], [-0.18, -3.96, 0.07], [0.07, -0.12, -1.83]]}, {"site": "O8", "mean": -2.84, "tensor": [[-2.52, 0.06, -0.1], [-0.13, -4.19, 0.15], [-0.05, 0.03, -1.8]]}], "infrared_active_frequencies_cm-1": [71, 81, 127, 148, 153, 161, 171, 173, 182, 183, 190, 199, 207, 208, 212, 242, 248, 249, 256, 258, 259, 266, 279, 280, 287, 296, 297, 311, 313, 318, 323, 330, 337, 348, 353, 357, 388, 391, 400, 411, 418, 443, 443, 447, 448, 465, 468, 473, 474, 499, 501, 514, 520, 525, 573, 576, 598, 632, 641, 660, 660, 678, 680, 720, 735, 850, 859, 891, 951], "permittivity_that_each_adds": [0.0, 0.06, 0.02, 0.01, 0.0, 0.05, 0.02, 0.03, 0.22, 0.13, 0.05, 0.01, 0.21, 0.15, 0.04, 0.72, 0.22, 0.14, 0.96, 0.0, 0.14, 0.26, 0.19, 0.06, 0.22, 0.06, 0.63, 0.57, 0.03, 0.3, 0.54, 0.23, 0.12, 0.0, 0.49, 0.0, 0.0, 0.62, 0.08, 0.03, 0.01, 0.42, 0.01, 0.52, 0.07, 0.44, 0.1, 0.36, 0.55, 0.45, 0.03, 0.05, 1.57, 0.06, 0.06, 0.03, 0.01, 0.02, 0.11, 0.04, 0.21, 0.07, 0.05, 0.1, 0.03, 0.25, 0.0, 0.1, 0.0], "other_optical_frequencies_cm-1": [], "highest_polar_longitudinal_frequency_cm-1": 981}, "structure": {"cell": {"a": 12.207, "b": 3.712, "c": 12.876, "beta": 107.42}, "sites": [["Ti", "4a", 0, 0.005, 0], ["V", "4a", 0.0869, 0.0465, 0.2916], ["V", "4a", 0.2915, 0.0505, 0.9815], ["V", "4a", 0.3818, 0.0007, 0.2733], ["O", "4a", 0.0519, 0.4941, 0.7898], ["O", "4a", 0.0569, 0.0002, 0.14], ["O", "4a", 0.1335, 0.0014, 0.4539], ["O", "4a", 0.2467, -0.0047, 0.8243], ["O", "4a", 0.3221, 0.497, 0.4901], ["O", "4a", 0.3248, -0.0005, 0.1399], ["O", "4a", 0.4246, 0.4984, 0.8105], ["O", "4a", 0.4531, 0.0036, 0.9672]], "relaxed_in": "r²SCAN+U (U = 1.4 eV on Ti and 1 eV on V)", "starting_structure": "a calculated one from the Alexandria database"}, "ground_state": {"method": "r²SCAN+U", "program": "dft", "energy_above_hull_meV_per_atom": 23, "magnetic_order": "ferromagnetic"}, "notes_on_the_results": {"notes": ["Of the 13.3 that the ions add to the mean permittivity, 1.57 comes from the vibration at 520 cm⁻¹ (kinetic energy 80% O and 15% V). The lowest vibration that adds 0.1 or more is at 182 cm⁻¹ (56% V and 34% O), and adds 0.22. The polar vibrations' mean frequency, weighted by what each adds and taken over inverse squares, is 325 cm⁻¹. That leaves out those under 161 cm⁻¹, which together add only 0.10.", "The lowest optical vibration's kinetic energy is 49% V, 35% O and 16% Ti, and the highest one's 80% O and 14% V.", "Where the gap without exact exchange is narrow or closed, as it is here, HSE06's electronic permittivity can be far off.", "For comparison, the crystal was relaxed again and calculated wholly in PBEsol, with a U of 2.4 eV on V. Its volume there is 0.8% smaller. Its gap on the k-mesh is then 0.36 eV. That gives a mean electronic permittivity of 7.73 and a static one of 21.6, with the lowest vibration at 68 cm⁻¹. That relaxation, and any run in PBEsol with phonons or Berry phases, count in this record's times, but not in its values."]}, "run_times": {"this_property": ["r²SCAN+U finite-difference Γ-point phonons with their ground state (24 atoms, 108 k-points, spin-polarised): 74 min on 16 vCPUs (AMD EPYC).", "r²SCAN+U single point with Berry-phase polarisation, 73 runs (24 atoms, 10×10×10 k-mesh, spin-polarised): 9.6 to 30 min each on 32 vCPUs, summing to 23 h.", "HSE06 single point (24 atoms, 36 k-points, spin-polarised): 7.8 min on 16 vCPUs (AMD EPYC).", "HSE06 DFPT permittivity and Born charges with their ground state (24 atoms, 36 k-points, spin-polarised): 94 min on 32 vCPUs (AMD EPYC).", "PBEsol+U single point, 4 runs (24 atoms, spin-polarised): from 16 s (25 k-points, light settings) to 30 s (36 k-points) on 4 vCPUs (AMD EPYC), summing to 90 s.", "PBEsol+U single point, 2 runs (24 atoms, spin-polarised): 34 s (192 k-points) and 36 s (144 k-points) on 16 vCPUs (AMD EPYC).", "PBEsol+U search for the lowest filling of the orbitals, 2 runs (24 atoms, 12 k-points, spin-polarised, light settings): 17 to 92 s each on 4 vCPUs (AMD EPYC).", "PBEsol+U relaxation (24 atoms, 80 k-points, spin-polarised, 7 steps): 45 s on 16 vCPUs (AMD EPYC).", "PBEsol+U single point with band energies, 3 runs (24 atoms, 144 k-points, spin-polarised): from 28 s (bands at 15 k-points) to 68 s (bands at 156 k-points) on 16 vCPUs (AMD EPYC), summing to 2.4 min.", "PBEsol+U DFPT Γ-point phonons, permittivity and Born charges with their ground state (24 atoms, 108 k-points, further k-points of its own for the field's response, spin-polarised): 6.3 min on 16 vCPUs (AMD EPYC).", "Together these used 818 vCPU-hours."]}}